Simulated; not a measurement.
{"formula": "Sc3Pt4Al7", "space_group": "C2/m", "property": "plasma frequency and Fermi velocity", "method": {"name": "r²SCAN", "program": "The DFT code and BoltzTraP2 26.3.1", "known_error": "In our tests on 28 metals, its plasma frequencies missed the measured ones by 13% in the median and were mostly too high, most of all in the magnets Fe and FeSn, at 1.7 and 2.6 times the measured."}, "notes": ["BoltzTraP2 interpolated the bands from 1840 irreducible k-points. The sums over the Fermi surface are at 300 K, without spin–orbit coupling. The plasma frequency is Drude's, unscreened. All electrons are taken to have one mean free path λ, which isn't calculated. Correlations that make electrons heavier are left out."], "values": {"plasma_frequency_eV": 3.68, "rms_fermi_velocity_1e5_m_per_s": 4.5, "resistivity_times_mean_free_path_1e-16_ohm_m2": 17.4, "lowest_plasma_frequency_eV": 2.4, "highest_plasma_frequency_eV": 4.88, "resistivity_times_mean_free_path_along_best_axis_1e-16_ohm_m2": 10.2, "resistivity_times_mean_free_path_along_worst_axis_1e-16_ohm_m2": 38.6}, "structure": {"cell": {"a": 15.106, "b": 4.187, "c": 9.248, "beta": 125.61}, "sites": [["Sc", "2a", 0, 0, 0], ["Sc", "4i", 0.3037, 0, 0.2995], ["Pt", "4i", 0.113, 0, 0.8372], ["Pt", "4i", 0.337, 0, 0.7228], ["Al", "2c", 0, 0, 0.5], ["Al", "4i", 0.1534, 0, 0.4191], ["Al", "4i", 0.3162, 0, 0.9733], ["Al", "4i", 0.494, 0, 0.6991]], "relaxed_in": "r²SCAN", "starting_structure": "a calculated one from the Alexandria database"}, "ground_state": {"method": "r²SCAN", "program": "dft", "energy_above_hull_meV_per_atom": 56, "magnetic_order": "none"}, "notes_on_the_results": {"notes": ["The plasma frequency is 4.88 eV along b, 3.33 at 5° from the normal to the bc plane and 2.40 at 5° from c, with a root mean square of 3.68. On their own k-mesh, these sums have 0.44 states per eV and atom at the Fermi level.", "The resistivity times λ is 10.2 × 10⁻¹⁶ Ω m² along b, 20.5 at 3° from the normal to the bc plane and 38.6 at 3° from c, with a harmonic mean of 17.4."]}, "run_times": {"this_property": ["r²SCAN single point with band energies, 8 runs (14 atoms, 225 k-points): from 12 s (bands at 95 k-points) to 28 s (bands at 920 k-points) on 16 vCPUs (AMD EPYC), summing to 2.6 min.", "BoltzTraP2, band interpolation and Boltzmann transport, 4 runs (14 atoms, 8 bands): from 4 s (95 irreducible k-points) to 22 s (1,840 irreducible k-points) on 4 vCPUs (AMD EPYC), summing to 37 s.", "Together these used 44 vCPU-minutes."]}}